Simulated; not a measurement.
{"formula": "Ag2V3TeS6", "space_group": "Pm", "property": "vacancy", "of": {"defect": "Te vacancy", "charge": 0}, "method": {"name": "r²SCAN supercell, relaxed in a fixed cell", "program": "dft", "known_error": "In 25 pure metals the vacancy's energy was 0.3 eV from the measured one on average and up to 1.1 eV off; no alloy or metallic compound was checked, and of magnetic compounds only two oxides, whose O vacancies were 0.3 and 0.9 eV too high."}, "notes": ["It is in an antiferromagnetic supercell of 48 atoms that repeats every 9.8 Å.", "In the compound the chemical potential of Te is at most its element's, and wherever it is lower, the vacancy costs less by as much.", "The values leave out spin–orbit coupling.", "The remaining notes are on the crystal's structure and ground state.", "The crystal's structure is within 0.1 Å of space group Amm2."], "caution": "The crystal's structure or ground state is in some doubt; see the notes after the results.", "structure": {"cell": {"a": 5.583, "b": 8.03, "c": 5.586, "beta": 119.97}, "sites": [["Ag", "1a", 0, 0, 0], ["Ag", "1a", 0.3302, 0, 0.6595], ["V", "1b", 0.0125, 0.5, 0.3503], ["V", "1b", 0.3318, 0.5, 0.0039], ["V", "1b", 0.677, 0.5, 0.6962], ["Te", "1a", 0.6735, 0, 0.351], ["S", "2c", 0.0071, 0.3175, 0.0165], ["S", "2c", 0.3413, 0.317, 0.6826], ["S", "2c", 0.6728, 0.3282, 0.3515]], "relaxed_in": "r²SCAN", "starting_structure": "a measured one from the Crystallography Open Database"}, "values": {"formation_energy_with_its_atom_put_in_its_element_eV": 0.75, "the_same_with_no_atom_moved_eV": 1.08, "element_as": "trigonal Te (space group P3_121)", "change_of_net_moment_muB": 0.1}, "ground_state": {"method": "r²SCAN", "program": "dft", "energy_above_hull_meV_per_atom": 0, "magnetic_order": "antiferromagnetic"}, "notes_on_the_results": {"notes": ["Relaxing moves the nearest atoms: 2 S by 0.08 Å inwards; 2 Ag by 0.32 Å outwards on average.", "A learned potential (PET-OMat) gave DFT its first guess, and found no other low minimum by pushing the atoms around this vacancy. From the undistorted crystal, DFT reached the same energy.", "The remaining notes are on the crystal's structure and ground state.", "The crystal's relaxation began in space group P-62m with 12 atoms in the primitive cell, and didn't keep that symmetry.", "DFT often gives a metal weak moments that the real one lacks, so this one's may not be real.", "Against the structure on which the magnetic orders were first compared, the lowest one's relaxation strains the crystal by up to 1.1% and shifts atoms by up to 0.10 Å.", "The ground state's bands, in r²SCAN, touch or overlap only slightly, and that functional can close a real gap."]}, "run_times": {"this_property": ["The learned potential PET-OMat, relaxations of a supercell with a vacancy (47 atoms, 1 defect position): 31 s on 16 vCPUs (AMD EPYC).", "r²SCAN relaxation in a fixed cell, 3 runs (3×3×3 k-mesh, spin-polarised): from 90 s (47 atoms, 6 steps) to 2.3 min (48 atoms, 6 steps) on 16 vCPUs (AMD EPYC), summing to 5.3 min.", "r²SCAN single point, 5 runs (spin-polarised): from 25 s (24 atoms, 54 k-points) to 6.2 min (48 atoms, 189 k-points) on 16 vCPUs (AMD EPYC), summing to 14 min.", "Together these used 5.3 vCPU-hours.", "Its runs, timed or not, include those on the perfect crystal, but not any shared ones behind its element's energy."]}}